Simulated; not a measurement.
{"formula": "Ta2Ru5SnB2", "space_group": "P4/mbm", "property": "relaxed structure and formation energy", "method": {"name": "r²SCAN", "program": "dft", "known_error": "On alloys and other crystals with few anions or none in our tests, it missed measured formation enthalpies by 0.05 eV per atom and volumes by 1.5% on average. Its competing phases and elements may have used any of our builds. Put on one zero, their energies agreed within 0.13 meV per atom in nine of ten, but about one magnetic run in fifty ended in another state."}, "notes": ["A learned potential took the relaxation's first steps, and DFT finished it. No distortion of lower symmetry was looked for, except any that an order of spins or orbitals brings, so the crystal may be unstable against one.", "The values with spin–orbit coupling rest on a further run, with no atom moved. All the others leave it out.", "The hull is built from a list of measured and predicted phases of these elements, in the same method. Most of those were relaxed by a learned potential and then loosely by DFT, which in a few left the potential's cell as it was.", "In our tests the cohesive energies of 22 transition metals missed by 0.4 eV per atom on average, and a compound carries its elements' errors in proportion.", "The states at the Fermi level are averaged over about 0.1 eV.", "A label such as Ru1 counts that element's sites, in the structure's order.", "Our list of phases has no other structure of this formula, so none was compared.", "r²SCAN puts grey tin, the reference for Sn, about 0.1 eV per atom too far below white tin, the metal (against the real difference in Mehl et al., arXiv:2010.07168). So a metal's formation energy can be about 0.1 eV too high for each Sn atom, as our fit to measured intermetallics also finds, with a wide scatter. That changes its energy above the hull only where elemental Sn is a competing phase."], "structure": {"cell": {"a": 9.397, "c": 3.015}, "sites": [["Ta", "4g", 0.1764, 0.6764, 0], ["Ru", "2c", 0, 0.5, 0.5], ["Ru", "8j", 0.0712, 0.2209, 0.5], ["Sn", "2a", 0, 0, 0], ["B", "4g", 0.378, 0.878, 0]], "relaxed_in": "r²SCAN", "before_relaxation": {"source": "a calculated one from the Alexandria database", "space_group": "P4/mbm", "cell": {"a": 9.49, "c": 3.025}, "sites": [["Ta", "4g", 0.1766, 0.6766, 0], ["Ru", "2c", 0, 0.5, 0.5], ["Ru", "8j", 0.0707, 0.2212, 0.5], ["Sn", "2a", 0, 0, 0], ["B", "4g", 0.3781, 0.8781, 0]]}}, "values": {"formation_energy_eV_per_atom": -0.491, "energy_above_hull_meV_per_atom": 0, "cohesive_energy_eV_per_atom": 6.8, "band_gap_eV": 0.0, "states_at_fermi_level_per_eV_per_atom": 0.29, "unenhanced_sommerfeld_coefficient_mJ_per_K2_per_mol_of_atoms": 0.68, "density_g_per_cm3": 12.57, "volume_Å3_per_atom": 13.31, "magnetic_order": "none", "formation_energy_with_spin_orbit_eV_per_atom": -0.491, "band_gap_with_spin_orbit_eV": 0.0, "states_at_fermi_level_with_spin_orbit_per_eV_per_atom": 0.28, "dimensions_of_bonding": 3, "is_polar": false, "nearest_neighbours_Å": {"Ru–B": 2.16, "Ru–Sn": 2.65, "Ta–B": 2.68}, "neighbours": {"Ta": "3 B (1 at 2.68 and 2 at 2.85 Å), 10 Ru (2 at 2.79, 4 at 2.84 and 4 at 2.94 Å) and 2 Ta at 3.02 Å", "Ru1": "4 B at 2.21 Å, 6 Ru (4 at 2.71 and 2 at 3.02 Å) and 4 Ta at 2.79 Å", "Ru2": "2 B at 2.16 Å (88° apart), 2 Sn at 2.65 Å, 6 Ru at 2.71 to 3.08 Å and 4 Ta (2 at 2.84 and 2 at 2.94 Å)", "Sn": "8 Ru at 2.65 Å and 2 Sn at 3.02 Å", "B": "6 Ru (4 at 2.16 and 2 at 2.21 Å) and 3 Ta (1 at 2.68 and 2 at 2.85 Å)"}, "shortest_distances_of_other_pairs_Å": {"Ta–Sn": 3.46}, "lowest_mixture_of_other_formulas": [{"formula": "Ta3Ru5B2", "space_group": "P4/mbm", "share_of_atoms": 0.667, "formation_energy_eV_per_atom": -0.583, "structure_is_from": "the Materials Project"}, {"formula": "Ru2Sn3", "space_group": "P-4c2", "share_of_atoms": 0.167, "formation_energy_eV_per_atom": -0.151, "structure_is_from": "the Materials Project"}, {"formula": "RuB", "space_group": "P-6m2", "share_of_atoms": 0.133, "formation_energy_eV_per_atom": -0.356, "structure_is_by_analogy": true}, {"formula": "Ru", "share_of_atoms": 0.033}], "energy_above_that_mixture_meV_per_atom": -30}, "notes_on_the_results": {"notes": ["The formation energy is relative to bcc Ta, hcp Ru, grey Sn and α-rhombohedral B.", "The relaxed crystal is itself among the listed phases, one from Alexandria.", "No lower state came from starting with parallel or opposed spins. The first, coarse run had moments, which died in the relaxation.", "Its electrons could fill whole bands, but these overlap the next by at least 0.99 eV."]}, "run_times": {"relaxation_and_ground_state": ["The learned potential PET-MAD, first guess at the structure, which DFT may not use (20 atoms): 9 s on 4 vCPUs (AMD EPYC).", "r²SCAN single point, 6 runs (20 atoms): from 24 s (126 k-points, light settings) to 44 s (126 k-points, spin-polarised, light settings) on 4 vCPUs (Intel Xeon), summing to 3.4 min.", "r²SCAN single point, 6 runs: from 7 s (20 atoms, 324 k-points) to 68 s (40 atoms, 72 k-points, spin-polarised, light settings) on 16 vCPUs, summing to 2.3 min.", "r²SCAN relaxation, 2 runs (20 atoms, 144 k-points, spin-polarised, 5 steps): 12 to 15 s each on 16 vCPUs (AMD EPYC).", "r²SCAN single point with band energies (20 atoms, 162 k-points, bands at 114 k-points): 19 s on 16 vCPUs (Intel Xeon).", "r²SCAN single point with density of states (20 atoms, 90 k-points, 720-point k-mesh for the density of states): 18 s on 16 vCPUs (Intel Xeon).", "r²SCAN+SOC single point with density of states (20 atoms, 90 k-points, 720-point k-mesh for the density of states): 32 s on 16 vCPUs (AMD EPYC).", "Together these used 77 vCPU-minutes."]}}